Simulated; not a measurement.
{"formula": "Sc2Fe3Cu", "space_group": "P6_3/mmc", "property": "magnetic ground state among collinear orders", "method": {"name": "r²SCAN", "program": "dft", "known_error": "On metals of V to Ni other than oxides and halides in our tests, it told rightly whether a magnet has a net moment or is an antiferromagnet in 82 of 96, made strong magnets' net moments 14% too large on average, and gave moments to 13 of 22 that have no magnetic order. Its competing phases and elements may have used any of our builds. Put on one zero, their energies agreed within 0.13 meV per atom in nine of ten, but about one magnetic run in fifty ended in another state."}, "notes": ["The moments are spins alone, and a site's is that within a sphere whose radius is about 0.4 of its atom's shortest bond.", "Moments that are too large can reverse the polarisation's sign, as they do in iron.", "r²SCAN puts the magnetic metals Cr, Fe and Co too low in energy beside many of their compounds, so one that has been made can seem unstable, most of all where that element is among its competing phases.", "In our tests r²SCAN made most magnetic metals' net moments too large, a few by over half. A weak moment can be several times too large, and even a large one may not be real."], "caution": "Some of these results are doubtful; see the notes after them.", "structure": {"cell": {"a": 4.957, "c": 8.315}, "sites": [["Sc", "4f", "1/3", "2/3", 0.0638], ["Fe", "6h", 0.83, 0.66, 0.25], ["Cu", "2a", 0, 0, 0]], "relaxed_in": "r²SCAN", "starting_structure": "a calculated one from the Alexandria database"}, "values": {"magnetic_order": "ferrimagnetic", "kind_of_order_is_decided_in_this_method": true, "net_moment_μB_per_formula_unit": 5.56, "magnetisation_T": 0.73, "site_moments_μB": {"Sc": -0.55, "Fe": 2.56, "Cu": 0.08}, "spin_polarisation_at_fermi_level_percent": -45, "list_of_orders": [{"order": "parallel spins on Fe with Sc opposed", "energy_meV_per_magnetic_atom": 0}, {"order": "spins opposed in none of the Fe–Fe pairs at 2.43 Å, none at 2.53 Å and half at 4.41 Å", "energy_meV_per_magnetic_atom": 40}, {"order": "spins opposed in none of the Fe–Fe pairs at 2.43 Å, none at 2.53 Å and all at 4.41 Å", "energy_meV_per_magnetic_atom": 61}, {"order": "spins opposed in none of the Fe–Fe pairs at 2.43 Å, 2/3 at 2.53 Å and 1/3 at 4.41 Å", "energy_meV_per_magnetic_atom": 89}]}, "ground_state": {"method": "r²SCAN", "program": "dft", "energy_above_hull_meV_per_atom": 66}, "notes_on_the_results": {"notes": ["By their coarse meshes of k-points, the list's energies can be several meV off.", "The polarisation is averaged over about 0.1 eV, and is negative since it favours the minority spin.", "This is the lowest state found from 11 collinear starts. The list's distances and energies, per Fe, are from rougher runs with fewer k-points, on the structure relaxed from parallel spins. With the two compared states relaxed and with the full k-points, the best other state whose large spins aren't parallel lies 39 meV per Fe higher. The list leaves out further states, from +92 up."]}}